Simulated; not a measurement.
{"what": "The least recoil energy that knocks Ga off a surface, as in sputtering and in the ion step of plasma atomic layer etching", "surface": "GaAs(100)-(2×2), ending in As dimers with one H each", "kick": "It's given to the Ga atom, along the outward normal.", "series": "Other records change the material, its ending, the modifier, its coverage, the kicked atoms or the angle.", "method": "Born–Oppenheimer molecular dynamics in plane-wave PAW DFT, with r²SCAN in VASP, a cutoff of 400 eV and no dipole correction. It has a shifted 2×2 mesh, Gaussian smearing of 0.08 eV, whose free energy it follows, and the PAW files As, Ga_d and H.", "search": "The kicked atoms are given one common velocity, and the rest start still, at 0 K. Velocity Verlet moves them on VASP's forces, with no thermostat and a time step that keeps each move under about 0.1 Å. As bonds stretch, the electrons are solved again from spin-polarised starts, and a lower state is taken. A trial near the threshold then goes back to about where that state became the lower. The energy that it still gains is added to the outward motion of the kicked atoms and their ligands. A trial ends once the leading atom has turned back, or has come clear, with whatever it carries, by 2.5 Å more than the covalent radii's sum and at least 4 Å, or by 0.8 Å less once it's over the whole slab and pulled by under 0.2 eV/Å. One that does neither in 1.6 ps or 700 steps, or that nears the slab's next image, counts as not leaving. One that is clear counts as leaving if it has energy to spare. That is its kinetic energy along the normal, less the binding that remains and the numerical drift of the total energy, of which a hot molecule, or one with atoms that weren't kicked, is charged only its rise's share. The binding comes from the slab and the fragment calculated apart, each neutral and as it stands. Kicks are tried until one that takes it off and one that doesn't lie within 6%. That assumes that a stronger kick never does less, which can fail where the atom runs into others or can take them with it. Where that seemed likely, a weaker kick was tried too.", "limits": "This is one site and one direction, and counts only the first flight. What leaves is taken to be neutral, and the electrons stay in their lowest state that was found. Their total spin is free to change, which a real flight may be too quick for, and would then cost more. There are no vibrations, which would spread the threshold, and no spin–orbit coupling, which would lower it for a heavy open-shell atom. It isn't the ion energy at which sputtering begins, since an ion passes on only part of its energy, and that has to be turned outwards.", "check_against_measurements": "Three thresholds in r²SCAN were checked against electron-beam damage. A threshold's largest part is the energy to free an atom, which was checked by 24 elements' cohesive energies, without zero-point or spin–orbit terms. In r²SCAN those are a mean of 0.36 eV (6%) off, and the differences between elements 0.51 eV (25%), of which 94% have the right sign. The three thresholds meet the marks that were set beforehand, and those differences miss theirs, of 20%. Neither check has a surface of this sort, so it's unchecked.", "slab": "Ga₃₂As₄₀H₈, over 128 Å². The slab was cut from the bulk crystal, with 9 atomic layers and a back of As dimers with one H each, which fills its bands. The lowest 4 layers and their H are held. Its lattice is r²SCAN+rVV10's, from our DFT code. Its free atoms were relaxed in r²SCAN in VASP, to a largest force of 0.03 eV/Å.", "threshold_in_r²SCAN": {"eV": 8.91, "between_eV": [8.461, 8.926], "found": "where the spare energy vanishes, by interpolation", "the_Ga_leaves_just_above_it_as": "Ga", "ratio_to_the_frozen_removal_energy": 1.37}, "the_kicked_atoms": {"about": "In r²SCAN, before the kick. Bonds are judged by distance, up to 1.25 times the covalent radii's sum, but none is counted between a compound's cations, and only one for an H on a non-metal. Bader's charges scatter by about 0.1 e between like atoms.", "kicked_mass_Da": 69.7, "depth_of_the_Ga_under_the_highest_atom_Å": 2.58, "bonds_to_the_rest_Å": {"Ga–As": [2.44, 2.47, 2.5, 2.52]}, "in_the_way": "Going straight, a kicked Ga would pass 1.93 Å from As 69. They're 2.47 Å apart at rest, and their covalent radii sum to 2.41. So it probably has to squeeze past, and the threshold may not be a measure of its bonds alone.", "Bader_charges_e": {"the_kicked_Ga": 0.67, "mean_of_the_atoms_that_hold_it": {"As": -0.47}}, "the_slab's_gap_on_these_k_points_eV": 1.51}, "frozen_removal_energy": {"about": "The energy to take the kicked atoms far away with every atom frozen, theirs and the slab's, as single points on the r²SCAN structure. The slab and the free atoms are each neutral, and each the lowest that a few starting spins led to. The other methods start from r²SCAN's electronic states, and only rVV10 has long-range dispersion. Nothing relaxes, so it's more than a desorption energy.", "eV": {"r²SCAN": 6.51, "r²SCAN+rVV10": 6.72, "PBEsol": 6.54, "RPBE": 5.35, "HSE06": 6.7}, "the_methods": "agree that it costs energy", "spread_eV": 1.36, "spread_%_of_r²SCAN's": 21.0, "moments_in_r²SCAN_μB": {"free Ga": 1, "the slab that is left": 1.01}}, "trials_in_r²SCAN": [{"kick_eV": 8.461, "outcome": "Ga comes clear, but would fall back", "after_fs": 320, "steps_calculated": 175, "highest_rise_Å": 6.51, "kinetic_energy_along_the_normal_eV": 0.18, "binding_that_remains_eV": 0.5, "spare_eV": -0.45, "gained_by_changes_of_spin_state_eV": 0.05, "drift_of_the_total_energy_%_of_the_kick": 1.5}, {"kick_eV": 8.926, "outcome": "Ga leaves", "after_fs": 262, "steps_calculated": 121, "highest_rise_Å": 6.59, "kinetic_energy_along_the_normal_eV": 0.67, "binding_that_remains_eV": 0.53, "spare_eV": 0.02, "gained_by_changes_of_spin_state_eV": 0.04, "drift_of_the_total_energy_%_of_the_kick": 1.3}, {"kick_eV": 9.417, "outcome": "Ga leaves", "after_fs": 227, "steps_calculated": 105, "highest_rise_Å": 6.53, "kinetic_energy_along_the_normal_eV": 1.24, "binding_that_remains_eV": 0.54, "spare_eV": 0.58, "gained_by_changes_of_spin_state_eV": 0.04, "drift_of_the_total_energy_%_of_the_kick": 1.3}], "the_slowest_flight_that_left": {"about": "In r²SCAN, after the kick of 8.926 eV. The rise, the kinetic energy and the pull are along the normal, for the centre of mass of the kicked atoms with any ligands that hung on them, less any that have broken away. Their moment is that within the PAW spheres, which hold only part of it.", "columns": ["fs", "rise_Å", "kinetic_energy_eV", "the_cell's_potential_energy_eV", "pull_back_eV_per_Å", "moment_μB"], "rows": [[10.39, 0.51, 7.9, 0.99, 3.71, 0.0], [22.67, 1.04, 5.76, 2.64, 3.67, 0.0], [35.87, 1.53, 4.44, 3.08, 1.87, 0.0], [51.27, 2.04, 3.74, 3.42, 0.92, 0.14], [66.67, 2.53, 3.37, 3.82, 0.7, 0.08], [84.27, 3.05, 3.01, 4.32, 0.71, 0.05], [101.87, 3.54, 2.63, 4.92, 0.78, 0.03], [121.67, 4.05, 2.21, 5.57, 0.84, 0.02], [141.47, 4.52, 1.82, 6.09, 0.81, 0.02], [165.67, 5.03, 1.42, 6.52, 0.74, 0.0], [192.07, 5.52, 1.08, 6.79, 0.67, 0.0], [222.87, 6.02, 0.84, 6.96, 0.41, 0.14], [258.07, 6.53, 0.68, 7.04, 0.2, 0.16]], "hardest_pull_eV_per_Å": 4.21, "at_a_rise_of_Å": 0.77, "as_Ga_comes_clear": {"angle_from_the_normal_deg": 29, "kinetic_energy_of_its_sideways_motion_eV": 0.21, "kinetic_energy_of_the_slab_eV": 1.13, "largest_move_of_an_atom_of_the_slab_Å": 2.09}}, "least_energy_of_a_particle_that_could_give_the_kick": {"about": "By the kinematics of one elastic head-on collision, from the r²SCAN threshold. They hold only for one direct hit from behind the atom, as by an electron that has crossed a thin foil, and aren't thresholds for a plasma's ions.", "an_ion_eV": {"He": 43.4, "Ne": 12.8, "Ar": 9.62, "Kr": 8.98, "Xe": 9.83}, "an_electron_keV": 231.0}, "tests_of_the_method": {"The frozen removal energy in r²SCAN on a Γ-centred 3×3 mesh": {"eV": 6.57, "difference_eV": 0.06, "difference_%": 0.9}}, "structure": {"about": "In Å, with atoms counted from 0.", "cell": [[11.295, 0.0, 0.0], [0.0, 11.295, 0.0], [0.0, 0.0, 27.7]], "symbols": ["As", "As", "As", "As", "As", "As", "As", "As", "Ga", "Ga", "Ga", "Ga", "Ga", "Ga", "Ga", "Ga", "As", "As", "As", "As", "As", "As", "As", "As", "Ga", "Ga", "Ga", "Ga", "Ga", "Ga", "Ga", "Ga", "As", "As", "As", "As", "As", "As", "As", "As", "Ga", "Ga", "Ga", "Ga", "Ga", "Ga", "Ga", "Ga", "As", "As", "As", "As", "As", "As", "As", "As", "Ga", "Ga", "Ga", "Ga", "Ga", "Ga", "Ga", "Ga", "As", "As", "As", "As", "As", "As", "As", "As", "H", "H", "H", "H", "H", "H", "H", "H"], "positions": [[10.474, 4.824, 3.444], [0.935, 6.565, 3.049], [9.293, 9.295, 3.444], [1.889, 1.906, 3.049], [3.645, 3.647, 3.444], [7.536, 7.554, 3.049], [4.826, 10.472, 3.444], [6.582, 0.918, 3.049], [8.466, 5.85, 4.573], [0.005, 8.269, 4.573], [8.272, 11.289, 4.589], [0.199, 2.83, 4.589], [2.625, 5.642, 4.589], [5.846, 8.477, 4.589], [2.819, 0.202, 4.573], [5.653, 2.621, 4.573], [1.412, 4.236, 6.158], [4.236, 7.06, 5.899], [1.412, 9.883, 5.864], [4.236, 1.412, 6.125], [7.06, 4.236, 5.864], [9.883, 7.06, 6.125], [7.06, 9.883, 6.158], [9.883, 1.412, 5.899], [0.0, 5.648, 7.434], [2.824, 8.471, 7.434], [0.0, 0.0, 7.434], [2.824, 2.824, 7.434], [5.648, 5.648, 7.434], [8.471, 8.471, 7.434], [5.648, 0.0, 7.434], [8.471, 2.824, 7.434], [4.279, 4.2, 8.861], [7.091, 7.02, 8.874], [4.193, 9.919, 8.861], [7.028, 1.452, 8.873], [9.839, 4.272, 8.86], [1.38, 7.1, 8.874], [9.926, 9.848, 8.861], [1.444, 1.372, 8.874], [2.841, 5.647, 10.176], [5.63, 8.472, 10.176], [2.822, 11.28, 10.417], [5.65, 2.839, 10.417], [8.469, 5.633, 10.418], [0.002, 8.487, 10.417], [8.488, -0.001, 10.176], [11.276, 2.825, 10.175], [7.059, 4.237, 11.938], [9.882, 7.061, 11.915], [7.057, 9.884, 11.522], [9.881, 1.414, 11.545], [1.409, 4.238, 11.52], [4.234, 7.061, 11.545], [1.412, 9.885, 11.937], [4.234, 1.413, 11.915], [5.626, 5.877, 13.163], [8.244, 8.498, 13.149], [5.871, 11.271, 13.151], [8.491, 2.595, 13.162], [0.224, 5.623, 13.15], [2.844, 8.244, 13.163], [11.274, 0.23, 13.163], [2.595, 2.851, 13.147], [10.475, 3.647, 14.302], [1.896, 6.567, 14.705], [9.29, 10.473, 14.3], [0.926, 1.908, 14.705], [3.642, 4.825, 14.3], [6.573, 7.555, 14.705], [4.829, 9.294, 14.302], [7.545, 0.919, 14.706], [10.189, 4.482, 2.0], [9.578, 9.637, 2.0], [3.93, 3.989, 2.0], [4.541, 10.13, 2.0], [10.166, 3.995, 15.744], [9.6, 10.124, 15.741], [3.951, 4.476, 15.74], [4.52, 9.642, 15.743]], "held_atoms": [0, 1, 2, 3, 4, 5, 6, 7, 8, 9, 10, 11, 12, 13, 14, 15, 16, 17, 18, 19, 20, 21, 22, 23, 24, 25, 26, 27, 28, 29, 30, 31, 72, 73, 74, 75], "kicked_atoms": [56], "direction_of_the_kick": [0, 0, 1], "moves_of_over_0.2_Å_by_the_end_of_the_trial_at_8.926_eV": {"Ga 40": [0.18, 0.05, 0.14], "Ga 41": [-0.04, -0.15, 0.15], "As 53": [0.35, -0.3, 0.36], "As 54": [0.15, -0.24, 0.0], "Ga 56": [-0.44, -1.3, 6.59], "Ga 57": [-0.2, -0.22, -0.06], "Ga 59": [0.12, 0.04, -0.23], "Ga 61": [-0.02, -0.46, 0.02], "Ga 62": [0.21, 0.01, -0.28], "Ga 63": [0.06, 0.25, 0.28], "As 65": [-0.27, 0.19, 0.26], "As 66": [-0.41, 0.35, 0.39], "As 68": [-0.49, 0.1, 1.34], "As 69": [0.86, 1.28, 0.68], "As 70": [0.32, 0.48, 0.52], "As 71": [-0.21, 0.48, -0.14], "H 76": [-0.13, -0.2, -0.13], "H 77": [-0.2, 0.89, 0.37], "H 78": [-1.98, -0.16, 0.65], "H 79": [0.59, 1.05, 0.29]}}, "run_times": ["r²SCAN relaxation in VASP (80 atoms): 941 s on 32 vCPUs (Intel Xeon).", "single point in VASP (r²SCAN), 7 runs (79 to 80 atoms): 296 to 2,597 s each on 32 vCPUs (AMD EPYC, Intel Xeon).", "single points of a free atom or molecule in VASP, in several spin states (r²SCAN) (1 atoms): 47 s on 16 vCPUs (AMD EPYC).", "a leg of a r²SCAN trajectory in VASP, 25 runs (80 atoms): 2,169 to 13,830 s each on 32 vCPUs (AMD EPYC, Intel Xeon).", "single points in VASP (r²SCAN, r²SCAN+rVV10, PBEsol, RPBE), 2 runs (79 to 80 atoms): 468 to 1,139 s each on 32 vCPUs (AMD EPYC).", "single points of a free atom or molecule in VASP, in several spin states (r²SCAN, r²SCAN+rVV10, PBEsol, RPBE) (1 atoms): 77 s on 16 vCPUs (AMD EPYC).", "r²SCAN single point in VASP, with Bader's charges by critic2 (80 atoms): 255 s on 32 vCPUs (AMD EPYC).", "single points in VASP (r²SCAN, HSE06), 2 runs (79 to 80 atoms): 4,160 to 8,583 s each on 32 vCPUs (AMD EPYC, Intel Xeon).", "single points of a free atom or molecule in VASP, in several spin states (r²SCAN, HSE06) (1 atoms): 73 s on 16 vCPUs (AMD EPYC)."]}